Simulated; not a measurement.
{"formula": "Ca2SnO4", "space_group": "Imma", "property": "point defect", "of": {"defect": "interstitial O"}, "method": {"name": "HSE06 supercell at one k-point, with the atoms held where r²SCAN left them after a search in PBEsol, and corrected for its size", "program": "VASP 6.6.1, with our DFT code for the band gap and the permittivities, and pydefect 0.10.1 for the correction"}, "notes": ["Charges from 0 to −2 were calculated, in a supercell of 70 atoms whose images lie 9.5 Å apart. There, at one mean-value k-point, away from Γ, VASP relaxed nine defect structures with PBEsol, and then, with r²SCAN, the best at each charge that the defect held. A relaxation stops, often at its first step in the second functional, once it is predicted to gain under 4 meV more in the first or 8 meV in the second, and that gain is counted. One that runs out of steps may have up to 50 meV left. The size correction (after Kumagai and Oba) uses a static permittivity of 8.2 to 10.6 by axis.", "VASP then ran HSE06 on three of the defect's structures and on the perfect cell, with the atoms held. Those are the states that were stable in r²SCAN or might become so, and the hybrid hasn't tested any other charge. The valence-band top is the perfect cell's highest level, moved by r²SCAN's step from its k-point to the true top, and the gap of 3.7 eV is HSE06's by our DFT code. These values leave out spin–orbit coupling, which hardly changes the ground state's gap.", "Only its likeliest places were calculated, so a lower one may have been missed. Only the nearest neighbours are listed, so longer bonds may be left out.", "The remaining notes are on the crystal's structure and ground state.", "The gap in r²SCAN is typically 20 to 30% too narrow, by our tests."], "caution": "Some of these results are doubtful; see the notes after them.", "values": {"host_band_gap_eV": 3.74, "stable_charges": [0, -2], "further_charges_may_be_stable": true, "transition_levels": [{"charges": "0/-2", "above_valence_band_eV": 2.89, "below_conduction_band_eV": 0.85}]}, "structure": {"cell": {"a": 6.474, "b": 6.645, "c": 9.523}, "sites": [["Ca", "4a", 0, 0, 0], ["Ca", "4e", 0, 0.25, 0.6114], ["Sn", "4c", 0.25, 0.25, 0.25], ["O", "8h", 0, 0.0373, 0.2486], ["O", "8i", 0.24, 0.25, 0.0364]], "relaxed_in": "r²SCAN", "starting_structure": "a guess, made by putting other elements into another crystal's structure, and relaxing or resizing it with learned potentials"}, "ground_state": {"method": "r²SCAN", "program": "our DFT code", "energy_above_hull_meV_per_atom": 77, "magnetic_order": "none"}, "notes_on_the_results": {"notes": ["As the Fermi level rises through the gap, the defect's charge goes from 0 to −2. (0/−2) lies 2.89 eV above the valence-band top and 0.85 eV below the conduction-band bottom. It takes more than one electron at once (negative U), and there the charge −1 lies 0.69 eV higher. No positive state was found to be stable in the gap.", "Counting from the valence-band top, the study from r²SCAN's energies, in the same gap, has (0/−2) at 2.78 eV.", "At a charge of −2, it has 1 Sn at 2.05 Å, 3 Ca at 2.18 to 2.43 Å and 1 O at 2.39 Å, and one O atom has moved 1.0 Å away from it. At a charge of 0, it has 1 O at 1.51 Å, and one O atom has moved 0.9 Å away from it.", "At a charge of 0, HSE06 leaves a force of 1.0 eV/Å, net of any in the perfect cell, on an atom, so that state might gain up to some tenths of an eV by relaxing.", "No run was made at a positive charge, since the search stops where PBEsol shows no level of the defect's own for more holes, so such a state isn't ruled out.", "HSE06 often makes so wide a gap too narrow, by a few tenths of an eV or, in the widest, by over 2 eV, so levels may lie further from one edge or both than is given, and one just inside the true gap may be missed.", "The remaining notes are on the crystal's structure and ground state.", "The crystal lies 77 meV per atom above another structure of this formula, a measured one (COD 1529022) in space group Pbam."], "on_the_method": {"known_error": "This sort of defect wasn't checked systematically, but donors' levels deeper than 0.1 eV were 0.3 eV from measured ones on average, and anion vacancies' 0.5 eV."}}, "run_times": {"this_property": ["Our DFT code, r²SCAN single point (14 atoms, 48 k-points): 10 s on 4 vCPUs (AMD EPYC).", "Our DFT code, HSE06 single point with band energies (14 atoms, 48 k-points, bands at 2 k-points): 51 s on 16 vCPUs (AMD EPYC).", "Our DFT code, r²SCAN single point with band energies (14 atoms, 5×5×5 k-mesh, bands at 4 k-points): 15 s on 4 vCPUs (AMD EPYC).", "Our DFT code, r²SCAN DFPT Γ-point phonons, permittivity and Born charges with their ground state (14 atoms, 48 k-points, further k-points of its own for the field's response): 21 s on 16 vCPUs (AMD EPYC).", "pydefect, finite-size charge corrections, 8 runs: 2 to 3 s each on 4 vCPUs (AMD EPYC), summing to 18 s.", "Its runs, timed or not, include those on the perfect crystal, and the semilocal search for the defect's structures."]}}